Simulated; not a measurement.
{"formula": "ZrFe2BC", "space_group": "Cmcm", "property": "orbital make-up of the electronic states", "method": {"name": "r²SCAN, with Löwdin's projections of the states", "program": "our DFT code", "known_error": "In our tests on 61 crystals, our DFT code and VASP agreed within 0.05 eV on a centre and 1 point on a share nine times in ten, but another choice of orbitals often changes a share by 10 to 60% of itself, and typically moves a centre by 0.1 eV, or by 0.3 for an early metal's d and 0.7 for a metal's p."}, "notes": ["Our DFT code projects the states on free atoms' orbitals, made orthogonal by Löwdin's method, and our own script averages over energy, so counts and shares are approximate.", "A shell's centre is the mean energy of the middle 80% of its filled states, over all its element's atoms, and its marks are the means around their 10% and 90% points. Its count includes its share of the bonds, so a formally empty shell has one too.", "Energies are from the Fermi level, and states are counted down to −12 eV, or −17 for Zr 4d, B 2p and C 2p. A shell may have gaps between its marks, so its centre is a mean and needn't be a level. Weight in a distant band can pull a mark far out, and the centre too.", "Densities of states are of both spins, and are converged to about 5%, except beside narrow peaks and in dips. Those at the Fermi level are averaged over about 0.1 eV, so beside a steep edge they take in its tail.", "The rest of the states lies in shells that aren't named, such as most elements' outer s, or in no orbital, as between the atoms. Most metals' empty p shells aren't projected on, so their neighbours' counts and shares take in part of that weight.", "The remaining notes are on the crystal's structure and ground state.", "r²SCAN puts the magnetic metals Cr, Fe and Co too low in energy beside many of their compounds, so one that has been made can seem unstable, most of all where that element is among its competing phases.", "r²SCAN can give a metal moments that are too large, or that the real one lacks, and can choose the wrong order."], "caution": "The crystal's structure or ground state is in some doubt; see the notes after the results.", "structure": {"cell": {"a": 3.291, "b": 10.106, "c": 6.595}, "sites": [["Zr", "4c", 0, 0.4587, 0.25], ["Fe", "8f", 0, 0.1771, 0.0639], ["B", "4c", 0, 0.7372, 0.25], ["C", "4a", 0, 0, 0]], "relaxed_in": "r²SCAN", "starting_structure": "a calculated one from the Alexandria database"}, "values": {"filled_shells": {"Zr 4d": {"electrons_per_atom": 2.9, "centre_eV": null, "lower_mark_eV": null, "upper_mark_eV": -0.7}, "Fe 3d": {"electrons_per_atom": 6.7, "centre_eV": -3.04, "lower_mark_eV": -5.3, "upper_mark_eV": -1.0}, "B 2p": {"electrons_per_atom": 2.7, "centre_eV": -3.89, "lower_mark_eV": -5.9, "upper_mark_eV": -1.5}, "C 2p": {"electrons_per_atom": 3.4, "centre_eV": -4.23, "lower_mark_eV": -5.9, "upper_mark_eV": -1.6}}, "states_at_the_fermi_level_per_eV_per_atom": 0.36, "mean_states_per_eV_per_atom_in_ranges_from_the_fermi_level": {"−1.5 to 0 eV": 0.5, "−0.3 to 0 eV": 0.39, "0 to 0.3 eV": 0.42, "0 to 1.5 eV": 0.59}, "shares_at_the_fermi_level_percent": {"Fe 3d": 56, "Zr 4d": 25, "B 2p": 8, "C 2p": 7, "the rest": 5}, "states_at_the_fermi_level_per_eV_per_atom_of_its_element": {"Zr 4d": 0.44, "Fe 3d": 0.5, "B 2p": 0.15, "C 2p": 0.12}}, "ground_state": {"method": "r²SCAN", "program": "our DFT code", "energy_above_hull_meV_per_atom": 149, "magnetic_order": "antiferromagnetic"}, "notes_on_the_results": {"notes": ["Part of Zr 4d lies far down, among the s bands, which pull its lower mark down to −9.1 eV, and can pull its centre too, which comes out at −3.49 eV, so neither is given as a value.", "Within 1.5 eV of the Fermi level the density of states, per eV and atom and averaged over about 0.1 eV, is highest (0.83) at +1.15 eV. Within 1.5 eV of the Fermi level it is lowest (0.35) at −0.05 eV.", "The remaining notes are on the crystal's structure and ground state.", "Against the structure on which the magnetic orders were first compared, the lowest one's relaxation strains the crystal by up to 1.9%."]}, "run_times": {"this_property": ["Our DFT code, r²SCAN single point with density of states (20 atoms, 264 k-points, 1,400-point k-mesh for the density of states, spin-polarised): 1.7 min on 16 vCPUs (AMD EPYC)."]}}